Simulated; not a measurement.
{"formula": "CsBa2At5", "space_group": "Immm", "property": "electric field gradients and quadrupole couplings", "method": {"name": "r²SCAN+rVV10", "program": "dft", "known_error": "In our tests on 74 crystals, 83 quadrupole couplings of various elements lay typically 10% from the measured ones, and within 25% four times in five, though small ones can be far off."}, "notes": ["The gradients are for atoms at rest. Vzz is the tensor's principal value of largest size. A coupling is the size of eQVzz/h, for the isotope's tabulated quadrupole moment Q (Stone, IAEA, INDC(NDS)-0833, 2021). A site's number counts its element's sites in the structure's order.", "Spin–orbit coupling is left out, which can move the gradients at and beside At. In our tests it moved some heavy elements' by next to nothing, and Bi's in Bi₂Se₃ by over half.", "We haven't compared a gradient at At1 and At2 with measurement, so the known error doesn't cover it.", "The remaining notes are on the crystal's structure and ground state.", "Nearly all the compounds of At from which the hull is built are copies of like elements' compounds, so a missing competing phase is likelier than usual.", "Spin–orbit coupling, left out unless a result names it, is strong in At. In our r²SCAN tests it raised four astatides' formation energies by 0.2 eV per At atom, lowered KAtF₄'s by as much, and narrowed the astatides' gaps by up to 0.9 eV.", "The gap in r²SCAN+rVV10 is typically 20 to 30% too narrow, by our tests.", "With spin–orbit coupling a gap in r²SCAN+rVV10 is usually too narrow, so it needn't be nearer the real one than the gap without."], "caution": "Some of these results are doubtful; see the notes after them.", "structure": {"cell": {"a": 5.164, "b": 8.822, "c": 18.055}, "sites": [["Cs", "2a", 0, 0, 0], ["Ba", "4j", 0.5, 0, 0.3101], ["At", "2d", 0.5, 0, 0.5], ["At", "8l", 0, 0.2673, 0.3534]], "relaxed_in": "r²SCAN+rVV10", "starting_structure": "a guess, made by putting other elements into another crystal's structure, with its cell estimated from like compounds, by learned potentials and a fit to DFT's volumes"}, "values": {"sites": {"Cs": {"Vzz_1e21_V_per_m2": -2.62, "asymmetry": 0.45, "isotope": "133Cs", "quadrupole_coupling_size_MHz": 0.217, "highest_NQR_line_MHz": 0.046}, "Ba": {"Vzz_1e21_V_per_m2": -4.16, "asymmetry": 0.83, "Vzz_axis": "along c (towards a neighbouring At)", "isotope": "137Ba", "quadrupole_coupling_size_MHz": 23.7, "highest_NQR_line_MHz": 13.2}, "At1": {"Vzz_1e21_V_per_m2": -29.0, "asymmetry": 0.69}, "At2": {"Vzz_1e21_V_per_m2": -13.4, "asymmetry": 0.13}}}, "ground_state": {"method": "r²SCAN+rVV10", "program": "dft", "energy_above_hull_meV_per_atom": 36, "magnetic_order": "none"}, "notes_on_the_results": {"notes": ["Where the asymmetry is near 1, Vzz's sign and axis say little."]}, "run_times": {"this_property": ["r²SCAN+rVV10 single point with electric field gradients (8 atoms, 120 k-points): 53 s on 4 vCPUs (Intel Xeon)."]}}